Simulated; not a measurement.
{"formula": "Pt2Ga", "space_group": "P6_3/mmc", "property": "optical response and colour of a metal", "method": {"name": "r²SCAN", "program": "dft", "known_error": "In our tests on 21 metals, its reflectance near 633 nm missed the measured one by 4 percentage points in the median, but by 19 to 28 in copper, TiN and AuAl₂, and in an earlier test by 38 in VN."}, "notes": ["The spectrum is that of independent particles, without local fields or spin–orbit coupling. The free electrons' damping isn't calculated, but taken as 0.1 eV. The transitions between bands are smeared by 0.1 eV, and their lifetimes, which would smooth peaks and dips, are left out.", "A reflectance is a flat surface's at normal incidence, and the colour is that of its mirror reflection in daylight. They and ε are means over polarisations. The film is free-standing and has that mean ε, and the sunlight is AM1.5G. The sphere is far smaller than the wavelength, and a value for a range is a mean over photon energy.", "The lowest plasmon is taken as the first energy at which ε₁ rises through zero with an ε₂ under 2, or under 5 if that zero is sharp. The strongest peak of energy loss can lie far higher. Over 8 eV ε₁ often grazes zero, so the plasmon can be many eV wide, and another zero could have counted. Its energy hasn't been tested against measurement."], "caution": "The crystal's structure or ground state is in some doubt; see the notes after the results.", "structure": {"cell": {"a": 4.305, "c": 5.61}, "sites": [["Pt", "2a", 0, 0, 0], ["Pt", "2c", "1/3", "2/3", 0.25], ["Ga", "2d", "1/3", "2/3", 0.75]], "relaxed_in": "r²SCAN", "starting_structure": "a calculated one from the Alexandria database"}, "values": {"unscreened_plasma_energy_of_free_electrons_eV": 5.49, "least_unscreened_plasma_energy_over_polarisations_eV": 3.75, "polarisation_of_plasmon_and_onset": "across c", "lowest_plasmon_eV": 19.13, "interband_onset_eV": null, "reflectance_percent": {"450 nm": 50, "550 nm": 57, "633 nm": 60, "650 nm": 61}, "permittivity_at_633_nm": {"ε1": 1.5, "ε2": 24}, "interband_ε2": {"0.5 eV": 40, "0.75 eV": 33, "1 eV": 30, "1.25 eV": 30, "1.5 eV": 21, "2 eV": 24, "3 eV": 10, "5 eV": 7.5}, "colour_CIELAB": {"L*": 80, "a*": 0, "b*": 7, "C*": 7}, "sunlight_absorbed_by_an_opaque_piece_percent": 39, "daylight_through_a_10_nm_film_percent": 22, "width_of_hyperbolic_range_eV": 0.0, "absorption_of_a_small_sphere_in_water_um2_per_um3": {"400 to 700 nm": 18, "700 to 1350 nm": 4.4}, "mean_interband_ε2_from_800_to_2500_nm": 31}, "ground_state": {"method": "r²SCAN", "program": "dft", "energy_above_hull_meV_per_atom": 47, "magnetic_order": "none"}, "notes_on_the_results": {"notes": ["The free electrons' plasma energy is 5.49 eV (6.2 across c and 3.8 along c). The plasmon is given for light polarised across c, where the crystal conducts best. That polarisation's ε₁ first rises through zero at 2.98 eV, but with an ε₂ of 10 that is too damped to count as a plasmon. The lowest zero that is sharp, or has little loss, is the plasmon at 19.13 eV.", "Up to 8 eV, the mean ε₂ of the transitions between bands has local peaks of 40 at 0.6 eV and 24 at 2.0 eV. For light polarised across c, the ε₂ of the transitions between bands is already over 1 at 0.3 eV, the lowest energy that is looked at, so no onset is given. A clear window, in which it stays under 1 just above the plasmon, is looked for only where the plasmon lies under 5 eV.", "At 633 nm, by axis, ε is −6.6 + 14i across c and 18 + 44i along c. Depending on the polarisation, it reflects 59% across c and 62% along c, a contrast of 2 points by the unrounded values.", "The absorption of a small sphere of it in water has no strong, clear peak between 0.5 and 5 eV, but rises to 41 μm² per μm³ by 5 eV. The sphere's plasmon needs ε₁ near −3.5 and a small ε₂.", "From 0.59 eV to 2.12 eV, ε₁ is negative for one polarisation and positive for another, and that is the widest of several such stretches. But to count as hyperbolic it has to be larger in size than ε₂ in both, and no such range is 0.05 eV wide. Within that stretch it comes nearest at 1.60 eV, where ε is −16 + 20i across c and 20 + 18i along c.", "The remaining notes are on the crystal's structure and ground state.", "The crystal lies 47 meV per atom above another structure of this formula, one built by analogy with a form of Pt₂Al, in space group Pnma.", "Another structure of this formula, a measured one (COD 1523391) in space group Pmma, lies 44 meV per atom below the crystal."]}, "run_times": {"this_property": ["r²SCAN single point with independent-particle optics (6 atoms, 800 k-points, 100 bands, k·p interpolation between the k-points): 2.0 min on 4 vCPUs (Intel Xeon)."]}}